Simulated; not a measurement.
{"formula": "CsFe(SeO3)(SeO4)", "space_group": "R32", "property": "band gap", "method": {"name": "HSE06, without phonons or spin–orbit coupling", "program": "dft", "known_error": "In our tests on 44 magnetic insulators of 3d metals, HSE06 missed the measured gap, mostly an edge of absorption, by 0.7 eV on average, and was usually too wide."}, "notes": ["Whether the gap is direct is judged in the zone of the magnetic cell, which is twice as large as the crystal's primitive cell and folds its bands.", "Excitations within a partly filled d shell can absorb light far below this gap.", "The remaining notes are on the crystal's structure and ground state.", "A non-collinear magnetic order, of which none was calculated, may be lower.", "r²SCAN+U can choose the wrong magnetic order, or give one to a crystal that really has none."], "values": {"band_gap_eV": 3.64, "gap_type": "indirect, but nearly direct", "least_direct_gap_eV": 3.66, "sizes_of_the_largest_moments_within_atomic_spheres_μB": {"Fe": 4.02, "O": 0.12}}, "structure": {"cell": {"a": 5.423, "c": 44.569}, "sites": [["Cs", "3a", 0, 0, 0], ["Cs", "3b", 0, 0, 0.5], ["Fe", "6c", 0, 0, 0.098], ["Se", "6c", 0, 0, 0.2297], ["Se", "6c", 0, 0, 0.3893], ["O", "6c", 0, 0, 0.3531], ["O", "18f", 0.0072, 0.5597, 0.2649], ["O", "18f", 0.0149, 0.4684, 0.4551]], "relaxed_in": "r²SCAN+U (U = 2.5 eV on Fe)", "starting_structure": "a guess, made by putting other elements into another crystal's structure, and relaxing or resizing it with learned potentials"}, "ground_state": {"method": "r²SCAN+U", "program": "dft", "energy_above_hull_meV_per_atom": 0, "band_gap_eV": 2.69, "magnetic_order": "antiferromagnetic"}, "notes_on_the_results": {"notes": ["The remaining notes are on the crystal's structure and ground state.", "The crystal's relaxation began in space group R3 with 22 atoms in the primitive cell, and ended within 0.03 Å of the higher symmetry of space group R32."]}, "run_times": {"this_property": ["HSE06 single point with band energies (44 atoms, 12 k-points, bands at 7 k-points, spin-polarised): 7.1 min on 32 vCPUs (Intel Xeon)."]}}